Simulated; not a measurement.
{"formula": "Sr2YFeO5", "space_group": "Cmc2_1", "property": "altermagnetism and spin splitting", "method": {"name": "r²SCAN+U (U = 2.5 eV on Fe)", "program": "dft", "known_error": "Its classing of a given order agreed with a second analysis for all 137 antiferromagnets in our tests, so it is as sure as the calculated order and structure."}, "notes": ["The remaining notes are on the crystal's structure and ground state.", "In our tests on oxides, the gap in r²SCAN with a U missed measured ones by 0.5 eV on average, and was about as often too wide as too narrow.", "r²SCAN+U can choose the wrong magnetic order, or give one to a crystal that really has none."], "structure": {"cell": {"a": 3.4, "b": 14.204, "c": 10.716}, "sites": [["Sr", "4a", 0, 0.1167, 0], ["Sr", "4a", 0, 0.1332, 0.4207], ["Y", "4a", 0, 0.2146, 0.7026], ["Fe", "4a", 0, 0.4947, 0.2358], ["O", "4a", 0, 0.0491, 0.6752], ["O", "4a", 0, 0.2881, 0.0621], ["O", "4a", 0, 0.3, 0.3394], ["O", "4a", 0, 0.3741, 0.6964], ["O", "4a", 0, 0.4979, 0.9098]], "relaxed_in": "r²SCAN+U (U = 2.5 eV on Fe)", "starting_structure": "a calculated one from the Alexandria database"}, "values": {"is_altermagnet": false, "largest_spin_moment_within_a_sphere_μB": 3.72, "best_other_order_less_best_altermagnet_meV_per_magnetic_atom": -80}, "ground_state": {"method": "r²SCAN+U", "program": "dft", "energy_above_hull_meV_per_atom": 47, "magnetic_order": "antiferromagnetic"}, "notes_on_the_results": {"notes": ["In the calculated order, spins are opposed in all of the Fe–Fe pairs at 3.40 Å. The real crystal's pattern can be another.", "It isn't an altermagnet, since a translation takes one spin's atoms to the other's, which makes the two spins' bands the same at every k-point. Of the orders that were searched, the best altermagnet lies 80 meV per Fe higher. That compares the best order of each sort on the structure and k-points of the search's rougher runs, and so leaves out what each gains by relaxing."]}}